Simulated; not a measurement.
{"formula": "La3AgIn2", "space_group": "P-3m1", "property": "plasma frequency and Fermi velocity", "method": {"name": "r²SCAN", "program": "The DFT code and BoltzTraP2 26.3.1", "known_error": "In our tests on 28 metals, its plasma frequencies missed the measured ones by 13% in the median and were mostly too high, most of all in the magnets Fe and FeSn, at 1.7 and 2.6 times the measured."}, "notes": ["The sums over the Fermi surface are at 300 K, without spin–orbit coupling. The plasma frequency is Drude's, unscreened. All electrons are taken to have one mean free path λ, which isn't calculated. Correlations that make electrons heavier are left out.", "These are the figures of the magnetic order that is given, and can change much with that order."], "caution": "Some of these results are doubtful; see the notes after them.", "structure": {"cell": {"a": 5.54, "c": 13.646}, "sites": [["La", "2c", 0, 0, 0.2543], ["La", "2d", "1/3", "2/3", 0.0897], ["La", "2d", "1/3", "2/3", 0.5855], ["Ag", "2d", "1/3", "2/3", 0.3375], ["In", "1a", 0, 0, 0], ["In", "1b", 0, 0, 0.5], ["In", "2d", "1/3", "2/3", 0.8333]], "relaxed_in": "r²SCAN", "starting_structure": "a guess, made by putting other elements into a known structure and scaling its cell"}, "values": {"plasma_frequency_eV": 2.12, "rms_fermi_velocity_1e5_m_per_s": 2.41, "resistivity_times_mean_free_path_1e-16_ohm_m2": 33.0, "lowest_plasma_frequency_eV": 1.74, "highest_plasma_frequency_eV": 2.29, "resistivity_times_mean_free_path_along_best_axis_1e-16_ohm_m2": 29.9, "resistivity_times_mean_free_path_along_worst_axis_1e-16_ohm_m2": 41.7, "spin_polarisation_of_current_percent": -5}, "ground_state": {"method": "r²SCAN", "program": "dft", "energy_above_hull_meV_per_atom": 30, "magnetic_order": "ferromagnetic", "kind_of_order_is_decided_in_this_method": false}, "notes_on_the_results": {"notes": ["The plasma frequency is 2.29 eV in the ab plane and 1.74 along c, with a root mean square of 2.12.", "The resistivity times λ is 29.9 × 10⁻¹⁶ Ω m² in the ab plane and 41.7 along c, with a harmonic mean of 33.0.", "The mean plasma frequency is 1.46 eV for the majority spin and 1.54 eV for the minority spin, which add in squares. In these sums the two spins have 0.50 and 0.40 states per eV and atom, with root-mean-square velocities of 2.23 and 2.62 × 10⁵ m/s. With one relaxation time, the current's spin polarisation is 5%, in favour of the minority spin.", "A check of the slopes at some points suggests that the interpolation makes the plasma frequency about 4% too low.", "The remaining notes are on the crystal's structure and ground state.", "Another structure of this formula, one from Alexandria in space group P4/mmm, lies 10 meV per atom below the crystal.", "The magnetic order is undecided, since the lowest states are too close to rank with confidence. DFT often gives a metal weak moments that the real one lacks, so this one's may not be real."]}, "run_times": {"this_property": ["r²SCAN single point with band energies, 31 runs (12 atoms, 243 k-points, spin-polarised): from 27 s (bands at 31 k-points) to 3.2 min (bands at 682 k-points) on 16 vCPUs (Intel Xeon), summing to 56 min.", "BoltzTraP2, band interpolation and Boltzmann transport, 5 runs (12 atoms): from 3 s (16 bands, 31 irreducible k-points) to 11 s (17 bands, 1,103 irreducible k-points) on 4 vCPUs (Intel Xeon), summing to 29 s.", "BoltzTraP2, band interpolation and Boltzmann transport, 2 runs (12 atoms, 17 bands): 59 s (3,297 irreducible k-points) and 7.3 min (9,551 irreducible k-points) on 32 vCPUs (AMD EPYC).", "Together these used 19 vCPU-hours."]}}